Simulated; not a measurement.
{"formula": "Ag3InF6", "space_group": "R-3c", "property": "Bader charges", "method": {"name": "r²SCAN, with Bader's analysis of the density", "program": "our DFT code", "known_error": "In our tests on over 100 crystals, our DFT code's and VASP's mean charges of an element differed by 0.01 e in the median, and by about 0.3 e at most, in perchlorates, where our DFT code's match a calculation with all the electrons."}, "notes": ["A Bader charge is not an oxidation state: in a salt it's usually smaller, and in an alloy it also counts how the atoms share the space.", "Our own script averages the atoms' charges, and gives any maximum of the density on a bond between two like atoms of a non-metal or metalloid to those atoms.", "The remaining notes are on the crystal's structure and ground state.", "r²SCAN puts Cu's and Ag's filled d levels too high, so such a compound's gap is typically 1 to 2 eV too narrow, and can close."], "caution": "The crystal's structure or ground state is in some doubt; see the notes after the results.", "values": {"mean_charges_e": {"Ag": 0.79, "In": 2.17, "F": -0.76}, "mean_basin_volumes_Å3": {"Ag": 20.9, "In": 11.1, "F": 13.9}}, "structure": {"cell": {"a": 9.885, "c": 11.157}, "sites": [["Ag", "18e", 0.2243, 0, 0.25], ["In", "6b", 0, 0, 0], ["F", "36f", -0.0033, 0.1652, 0.6138]], "relaxed_in": "r²SCAN", "starting_structure": "a calculated one from the Open Quantum Materials Database"}, "ground_state": {"method": "r²SCAN", "program": "our DFT code", "energy_above_hull_meV_per_atom": 33, "magnetic_order": "none"}, "notes_on_the_results": {"notes": ["The remaining notes are on the crystal's structure and ground state.", "Another structure of this formula, one from the Materials Project in space group P2_1/c, lies 20 meV per atom below the crystal."]}, "run_times": {"this_property": ["Our DFT code, r²SCAN single point with Bader charges (20 atoms, 128 k-points): 24 s on 4 vCPUs (AMD EPYC)."]}}